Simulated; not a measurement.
{"step": "PH2* → PH* + H*", "face": "δ-Ni₂Si(100)", "about": "Part of a network of reactions for the thermal atomic layer deposition of Ni2Si on itself. The slab was cut from the crystal at rev-vdW-DF2's lattice (a = 5.016, b = 3.715, c = 7.040 Å), and is 6.9 Å thick, with its lowest 44% of atoms held and Ni outermost. In rev-vdW-DF2 it had the lowest surface energy, by only 1 to 3%, of 57 endings of 9 low-index faces that aren't polar, each in its smallest cell, at chemical potentials midway between those of the film's equilibria with its two neighbouring solids. In rev-vdW-DF2's tests of this slab with Cl, CO and an adatom, a finer k-mesh than the energies' moved an energy of adsorption by up to 0.007 eV (0.5%), a wider cell (where the site was the same) by 0.009 eV (0.7%), and more held layers by 0.07 eV (5.0%), where the percentages are of those energies' mean size. The film is taken to be this form of the crystal, though it may grow in another, or be amorphous.", "method": "Plane-wave PAW DFT in our DFT code. rev-vdW-DF2 made the structures and vibrations, from starts that learned potentials proposed, and r²SCAN+rVV10, optB88-vdW and RPBE are single points on those structures. optB88-vdW is close kin to rev-vdW-DF2, so their agreement shows little, and RPBE has no dispersion, so it binds large fragments too weakly. A star marks what is adsorbed. Each fragment is alone in its cell on a clean face, where a film that grows is crowded and rough. Energies are electronic, with no zero-point energy unless they say so. The slab is Ni48Si24, with its lowest 32 atoms held, in a cell of 1.05 nm² by 22.5 Å, with a dipole correction. Its k-mesh is 2×2 shifted for structures and 3×3 for energies, which are extrapolated from a Gaussian smearing of 0.2 eV. Each energy had a search for lower electronic states. rev-vdW-DF2's also tested for a magnet, and the other methods have spin only where it found one. Wavenumbers are with the slab held still, so by the reduced mass the stretch of a bond to one of its atoms is too low, by up to about half where that atom is much the lighter. Reactants and products are each at their lowest found, and apart, from runs that aren't among those timed here. Atoms count as bonded within 1.22 times the sum of their covalent radii plus 0.1 Å, and hollows of different stacking aren't told apart.", "search": "The learned potential PET-MAD began 18 scans and 40 guesses with the bonds half made, and refined the lowest, which it also tried at 24 other places. Another learned potential climbed from 32 copies of the lowest tops. DFT tried 2 of the lowest paths, and a lower one may exist. Moves between sites and conformers are taken to be faster than the step. One calculator jumped between all these structures, which is the likely cause of any warning on its trajectory's energy.", "known_errors": ["Against 15 barriers of small molecules on Ru, Rh, Ir and NiAl, derived from measurements (three are those of functionals that match molecular beams, one of them RPBE), the mean absolute error was 0.41 eV (46% of the mean size) in rev-vdW-DF2, 0.50 (55%) in r²SCAN+rVV10, 0.35 (39%) in optB88-vdW and 0.16 (18%) in RPBE. On average rev-vdW-DF2 put the 7 from the gas 0.56 eV (77%) too low, the 5 splittings on the surface 0.29 eV (31%) too low and the 3 recombinations 0.28 eV (22%) too high. In rev-vdW-DF2, 29 differences between them of over 0.2 eV (0.87 on average) were 58% off, and 86% had the right sign. So rev-vdW-DF2 missed our pass mark (0.2 eV and 25%, with differences under 50% off and 85% right in sign). RPBE met it. Trends between faces are barely tested. No measured case had a halogen, a precursor or a large ligand, or was on Mo or a silicide.", "A random 162 steps were searched again on PET-MAD alone, about three times as hard and from another seed. In rev-vdW-DF2 its top was over 0.1 eV lower (about 14% of a typical barrier) in 24, and that much higher in 11. Only 10 of the lower ones were converged saddles that lead to the products, and those were at most 0.5 eV lower.", "As a test of the program alone, VASP made r²SCAN+rVV10 single points on the same structures for 1099 steps of smaller fragments without spin. Its barriers differed from our DFT code's by a mean 0.004 eV (0.6% of their mean size), and by at most 0.03."], "outcome": "The top is a saddle that was converged on DFT's forces, with a negative curvature along its mode. DFT relaxations from its two sides gave the structures before and after it. Those could stop at 0.05 eV/Å, so either may be a shelf and no true minimum.", "top_above_the_reactants_eV": {"rev-vdW-DF2": 0.39, "r²SCAN+rVV10": 0.37, "optB88-vdW": 0.49, "RPBE": 0.53, "range": "0.16 eV, 36% of their mean size (0.12 eV without RPBE)"}, "reaction_energy_eV": {"rev-vdW-DF2": 0.12, "r²SCAN+rVV10": 0.14, "optB88-vdW": 0.22, "RPBE": 0.2, "range": "0.10 eV, 59% of their mean size (0.10 eV without RPBE)", "signs": "agree"}, "rates": {"about": "By transition-state theory, at kT/h over the highest in free energy of the top and the two sides, with no tunnelling, diffusion or count of equivalent paths. Where two fragments meet, a constant is per site, and is to be multiplied by both coverages. The adsorbate's atoms vibrate harmonically on a rigid slab, with imaginary modes and those under 50 cm⁻¹ raised to that, which understates the entropy of what is loosely bound.", "°C": [200, 300, 400], "forward": {"rev-vdW-DF2_zero_point_change_to_the_top_eV": -0.09, "rev-vdW-DF2_prefactor_over_the_top_at_300_°C_per_s": "9.3e+12", "log10_rate_constant_per_s": {"rev-vdW-DF2": [9.7, 10.3, 10.7], "r²SCAN+rVV10": [9.9, 10.5, 10.9], "optB88-vdW": [8.6, 9.4, 10.0], "RPBE": [8.2, 9.1, 9.7], "range": [1.7, 1.4, 1.2], "range_without_RPBE": [1.3, 1.1, 0.9]}}, "backward": {"rev-vdW-DF2_zero_point_change_to_the_top_eV": -0.02, "rev-vdW-DF2_prefactor_over_the_top_at_300_°C_per_s": "8.4e+12", "log10_rate_constant_per_s": {"rev-vdW-DF2": [10.2, 10.7, 11.1], "r²SCAN+rVV10": [10.6, 11.1, 11.4], "optB88-vdW": [10.1, 10.7, 11.0], "RPBE": [9.6, 10.2, 10.6], "range": [1.0, 0.9, 0.8], "range_without_RPBE": [0.5, 0.4, 0.4]}}}, "in_rev-vdW-DF2": {"apart": {"PH2*": "P to 2 Ni and 1 Si", "H*": "H to 2 Ni", "PH*": "P to 3 Ni and 1 Si"}, "along_the_path": {"before": {"eV_against_the_top_on_the_structures_mesh": -0.16, "parting_P1–H3_Å": 1.54, "bonded": "P to 3 Ni; H to 1 Ni"}, "top": {"eV_against_the_top_on_the_structures_mesh": 0.0, "parting_P1–H3_Å": 2.17, "bonded": "P to 3 Ni and 1 Si; H to 1 Ni"}, "after": {"eV_against_the_top_on_the_structures_mesh": -0.01, "parting_P1–H3_Å": 2.54, "bonded": "P to 3 Ni and 1 Si; H to 1 Ni"}}, "at_the_top": {"bonds_to_the_slab_Å": {"P1–Ni(s)": [2.17, 2.18, 2.51], "P1–Si(s)": [2.86], "H3–Ni(s)": [1.49]}, "own_bonds_Å": {"P1–H2": 1.44}, "bader_charge_e": -0.17, "bader_charges_e": {"P1": 0.37, "H2": -0.43, "H3": -0.11}, "work_function_eV": {"clean": 4.95, "with_it": 5.0}, "d_band_centre_of_the_bonded_atoms_when_clean_eV": -1.52, "largest_move_of_a_slab_atom_Å": 0.4, "wavenumbers_cm-1": "264i 113 237 304 332 548 750 1862 2214", "structure_Å": "P1 0.00 0.00 1.13; H2 -1.01 -0.84 1.72; H3 -1.32 1.68 1.53; Ni(s) -0.34 -0.30 -1.33; Si(s) 1.29 1.38 -1.01; Ni(s) -0.99 1.63 0.08; Ni(s) 1.68 -0.84 0.03"}}, "run_times": ["a search for a fragment's poses with the learned potential PET-MAD (75 atoms): 82 s on 16 vCPUs (AMD EPYC).", "a search for a step's saddles with the learned potential PET-MAD (75 atoms): 674 s on 16 vCPUs (AMD EPYC).", "rev-vdW-DF2 search for a saddle and its ends in our DFT code, with the learned potential PET-MAD choosing the steps (75 atoms): 314 s on 16 vCPUs (AMD EPYC).", "rev-vdW-DF2 relaxation of a slab in our DFT code (72 atoms): 23 s on 16 vCPUs (AMD EPYC).", "rev-vdW-DF2 single point on a slab in our DFT code, with a search for lower electronic states, 3 runs (72 to 75 atoms): 21 to 200 s each on 16 vCPUs (AMD EPYC).", "r²SCAN+rVV10 single point on a slab in our DFT code, with a search for lower electronic states, 2 runs (72 to 75 atoms): 89 to 173 s each on 16 vCPUs (AMD EPYC, Intel Xeon).", "optB88-vdW single point on a slab in our DFT code, with a search for lower electronic states, 2 runs (72 to 75 atoms): 32 to 39 s each on 16 vCPUs (AMD EPYC).", "RPBE single point on a slab in our DFT code, with a search for lower electronic states, 2 runs (72 to 75 atoms): 26 to 32 s each on 16 vCPUs (AMD EPYC).", "searches for saddles and their ends with a learned potential, and not DFT (75 atoms): 12 s on one shared H100.", "rev-vdW-DF2 force constants of an adsorbate by finite differences in our DFT code (75 atoms): 223 s on 16 vCPUs (AMD EPYC)."]}